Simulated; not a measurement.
{"formula": "Na3Ni2PtO6", "space_group": "C2/m", "property": "relaxed structure and formation energy", "method": {"name": "r²SCAN+U (U = 2.4 eV on Ni)", "program": "our DFT code", "known_error": "On oxides and halides with a U in our tests, it missed measured formation enthalpies by 0.03 eV per atom and volumes by 1% on average. Its competing phases and elements may have used any of our builds. Put on one zero, their energies agreed within 0.13 meV per atom in nine of ten, but about one magnetic run in fifty ended in another state."}, "notes": ["A learned potential took the relaxation's first steps, and DFT finished it. No distortion of lower symmetry was looked for, except any that an order of spins or orbitals brings, so the crystal may be unstable against one.", "The values with spin–orbit coupling rest on a further run, with no atom moved and the spins started along c. All the others leave it out. In our tests on six compounds, our DFT code and VASP differed by 0.01 eV per atom on average in the coupling's effect on the formation energy.", "The hull is built from a list of measured and predicted phases of these elements, in the same method. Most of those were relaxed by a learned potential and then loosely by DFT, which in a few left the potential's cell as it was.", "The energies of the metals with a U, and of O₂, F₂ and Cl₂, each have a shift that is fitted to measured formation enthalpies.", "The states at the Fermi level are averaged over about 0.1 eV.", "A label such as Na1 counts that element's sites, in the structure's order.", "The formation energy is relative to bcc Na, Ni's fitted energy, fcc Pt and O₂'s fitted energy.", "Our list of phases has no other structure of this formula, so none was compared.", "r²SCAN+U can choose the wrong magnetic order, or give one to a crystal that really has none."], "caution": "Some of these results are doubtful; see the notes after them.", "structure": {"cell": {"a": 5.29, "b": 9.158, "c": 5.495, "beta": 108.81}, "sites": [["Na", "2a", 0, 0, 0], ["Na", "4g", 0, 0.3295, 0], ["Ni", "4h", 0, 0.1667, 0.5], ["Pt", "2d", 0, 0.5, 0.5], ["O", "4i", 0.2424, 0, 0.7016], ["O", "8j", 0.2299, 0.3371, 0.7022]], "relaxed_in": "r²SCAN+U (U = 2.4 eV on Ni)", "before_relaxation": {"source": "a calculated one from the Alexandria database", "space_group": "C2/m", "cell": {"a": 5.364, "b": 9.289, "c": 5.577, "beta": 108.81}, "sites": [["Na", "2a", 0, 0, 0], ["Na", "4g", 0, 0.3299, 0], ["Ni", "4h", 0, 0.1667, 0.5], ["Pt", "2d", 0, 0.5, 0.5], ["O", "4i", 0.2439, 0, 0.7015], ["O", "8j", 0.2293, 0.338, 0.7022]]}}, "values": {"formation_energy_eV_per_atom": -1.382, "energy_above_hull_meV_per_atom": 0, "band_gap_eV": 0.0, "states_at_fermi_level_per_eV_per_atom": 0.55, "unenhanced_sommerfeld_coefficient_mJ_per_K2_per_mol_of_atoms": 1.3, "density_g_per_cm3": 6.29, "volume_Å3_per_atom": 10.5, "magnetic_order": "ferromagnetic", "kind_of_order_is_decided_in_this_method": true, "net_moment_μB_per_formula_unit": 3.0, "formation_energy_with_spin_orbit_eV_per_atom": -1.392, "band_gap_with_spin_orbit_eV": 0.0, "states_at_fermi_level_with_spin_orbit_per_eV_per_atom": 0.5, "dimensions_of_bonding": 3, "is_polar": false, "nearest_neighbours_Å": {"Pt–O": 2.01, "Ni–O": 2.07, "Na–O": 2.33}, "neighbours": {"Na1": "6 O (4 at 2.33 and 2 at 2.39 Å) [NaO₆ octahedron, angles 80 to 100°]", "Na2": "6 O (2 at 2.33 and 4 at 2.35 Å) [NaO₆ octahedron, angles 79 to 100°]", "Ni": "6 O at 2.07 Å [NiO₆ octahedron, angles 82 to 97°]", "Pt": "6 O (2 at 2.01 and 4 at 2.02 Å) [PtO₆ octahedron, angles 85 to 95°]", "O1": "1 Pt at 2.01 Å, 2 Ni at 2.07 Å and 3 Na (2 at 2.35 and 1 at 2.39 Å)", "O2": "1 Pt at 2.02 Å, 2 Ni at 2.07 Å and 3 Na (2 at 2.33 and 1 at 2.35 Å)"}, "shortest_distances_of_other_pairs_Å": {"Na–Na": 3.02, "Ni–Ni": 3.05, "Ni–Pt": 3.05, "Na–Ni": 3.13, "Na–Pt": 3.14}, "lowest_mixture_of_other_formulas": [{"formula": "Na4Ni3PtO8", "space_group": "R-3m", "share_of_atoms": 0.667, "formation_energy_eV_per_atom": -1.38, "structure_is_from": "Alexandria"}, {"formula": "Na2PtO3", "space_group": "Fddd", "share_of_atoms": 0.25, "formation_energy_eV_per_atom": -1.409, "structure_is_from": "the Materials Project"}, {"formula": "NiO", "space_group": "Fm-3m", "share_of_atoms": 0.083, "formation_energy_eV_per_atom": -1.234, "structure_is_from": "the Materials Project"}], "energy_above_that_mixture_meV_per_atom": -7}, "notes_on_the_results": {"notes": ["Through its 6 O, each Na shares edges with 6 Na, 4 Ni and 2 Pt, and corners with 4 Ni and 2 Pt. Through its 6 O, Ni shares edges with 6 Na, 3 Ni and 3 Pt, and corners with 6 Na. Through its 6 O, Pt shares edges with 6 Na and 6 Ni, and corners with 6 Na.", "The relaxed crystal is itself among the listed phases, one from Alexandria.", "Occupations of the d shells' natural orbitals, out of 1 for each spin, with U = 2.4 eV on Ni: Ni, majority 1.00 × 3, 0.97, 0.96 and minority 1.00 × 3, 0.17 × 2.", "The electrons with a U may settle in several states, and this is the lowest that a search found in this cell.", "Its Fermi level lies about 0.2 eV below a gap of about 2.4 eV, with 1 hole between them for every 12 atoms.", "The crystal comes out as a metal with its U, which suits insulators: a U favours moments, and an order of charges or orbitals that would open a gap can be missed."]}, "run_times": {"relaxation_and_ground_state": ["The learned potential PET-OMat, first guess at the structure, which DFT may not use (12 atoms): 9 s on 4 vCPUs (AMD EPYC).", "Our DFT code, r²SCAN+U single point, 11 runs (12 atoms): from 8 s (36 k-points, spin-polarised, light settings) to 71 s (160 k-points, spin-polarised, light settings) on 4 vCPUs (Intel Xeon), summing to 5.5 min.", "Our DFT code, r²SCAN+U single point, 15 runs (spin-polarised): from 6 s (24 atoms, 80 k-points, light settings) to 47 s (12 atoms, 800 k-points) on 16 vCPUs, summing to 4.9 min.", "Our DFT code, r²SCAN+U search for the lowest filling of the orbitals, 2 runs (12 atoms, 3×3×3 k-mesh, spin-polarised, light settings): 23 to 35 s each on 4 vCPUs (Intel Xeon).", "Our DFT code, r²SCAN+U relaxation, 2 runs (12 atoms, 288 k-points, spin-polarised): 16 s (6 steps) and 46 s (11 steps) on 16 vCPUs (AMD EPYC).", "Our DFT code, r²SCAN+U single point with band energies, 3 runs (12 atoms, 800 k-points, spin-polarised): from 21 s (bands at 73 k-points) to 37 s (bands at 63 k-points) on 16 vCPUs, summing to 86 s.", "Our DFT code, r²SCAN+U single point with density of states (12 atoms, 180 k-points, 1,440-point k-mesh for the density of states, spin-polarised): 18 s on 16 vCPUs (Intel Xeon).", "Our DFT code, r²SCAN+U+SOC single point with density of states (12 atoms, 180 k-points, 1,440-point k-mesh for the density of states): 58 s on 16 vCPUs (AMD EPYC).", "Together these used 2.7 vCPU-hours."]}}